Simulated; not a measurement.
{"formula": "CdGeO3", "space_group": "Pnma", "property": "spin–orbit splittings at the band edges", "method": {"name": "r²SCAN with spin–orbit coupling", "program": "dft", "known_error": "In our tests on 11 semiconductors with no atom heavier than tellurium, r²SCAN's split-off energies were typically 5% under the measured ones (in Carrier and Wei, arXiv:cond-mat/0403409), while its gaps are usually too narrow, and its spin splittings have had only one test against measurement (Sakano et al., arXiv:1205.3005)."}, "notes": ["The bands, and so the gap, were made self-consistent with spin–orbit coupling, with no atom moved.", "The crystal has an inversion, which with time reversal keeps every level twofold, so no band's spins are split.", "The remaining notes are on the crystal's structure and ground state.", "The gap of an oxide of Zn, Cd, In or tetravalent Sn in r²SCAN is often half the real one."], "caution": "The crystal's structure or ground state is in some doubt; see the notes after the results.", "values": {"r²SCAN_gap_without_the_coupling_eV": 1.92, "r²SCAN_gap_with_the_coupling_eV": 1.92, "valence_top_at": "Γ", "conduction_bottom_at": "Γ", "valence_spin_splitting_meV": 0, "valence_spin_splitting_coefficient_α_eV_Å": 0, "conduction_spin_splitting_meV": 0, "conduction_spin_splitting_coefficient_α_eV_Å": 0}, "structure": {"cell": {"a": 5.279, "b": 7.445, "c": 5.225}, "sites": [["Cd", "4c", 0.0346, 0.25, 0.492], ["Ge", "4a", 0, 0, 0], ["O", "4c", 0.4746, 0.25, 0.5874], ["O", "8d", 0.2106, 0.5459, 0.7069]], "relaxed_in": "r²SCAN", "starting_structure": "a calculated one from the Materials Project"}, "ground_state": {"method": "r²SCAN", "program": "dft", "energy_above_hull_meV_per_atom": 82, "magnetic_order": "none"}, "notes_on_the_results": {"notes": ["Without the coupling, neither edge is a threefold level that lies clear of the other bands, so no split-off energy is given.", "The remaining notes are on the crystal's structure and ground state.", "Another structure of this formula, one from the Materials Project in space group I4_1/a, lies 77 meV per atom below the crystal."]}, "run_times": {"this_property": ["r²SCAN+SOC single point with band energies (20 atoms, 54 k-points, with a search for the band edges over many further k-points): 15 s on 16 vCPUs (AMD EPYC)."]}}